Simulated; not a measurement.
{"formula": "AgSeO3", "space_group": "P-1", "property": "effective masses", "method": {"name": "r²SCAN+rVV10 without spin–orbit coupling or phonons, as the bare bands' conductivity masses, averaged over each edge's carriers at 300 K", "program": "The DFT code and BoltzTraP2 26.3.1", "known_error": "We have no test on magnets or on bands as narrow as its holes', whose masses depend strongly on the functional, and whose real carriers often hop as small polarons."}, "notes": ["A carrier's mass is the harmonic mean over directions.", "The distance to the next band is the least at one k-point, among the states within 0.1 eV of the edge.", "The moments are held in their order, which a real crystal may have lost at 300 K. Another order, even of nearly the same energy, can halve or double a heavy mass.", "Coordinates of k are in the reciprocal axes of the conventional cell.", "The remaining notes are on the crystal's structure and ground state.", "Without a U, the gap in r²SCAN+rVV10 of a compound with moments on an open d shell can be several times too narrow.", "r²SCAN+rVV10 can choose the wrong magnetic order, or give one to a crystal that really has none."], "caution": "Some of these results are doubtful; see the notes after them.", "structure": {"cell": {"a": 4.783, "b": 5.612, "c": 7.107, "alpha": 104.16, "beta": 95.91, "gamma": 116.21}, "sites": [["Ag", "2i", 0.1167, 0.254, 0.3923], ["Se", "2i", 0.2295, 0.7257, 0.2367], ["O", "2i", 0.0684, 0.1954, 0.7019], ["O", "2i", -0.0187, 0.6322, 0.8702], ["O", "2i", 0.3528, 0.7018, 0.4691]], "relaxed_in": "r²SCAN+rVV10", "starting_structure": "a calculated one from the Alexandria database"}, "values": {"electron_mass_mₑ": 2.9, "electron_masses_by_direction_mₑ": {"at 10° from [01−1]": 1.4, "at 25° from [011]": 3.3, "at 21° from a": 34}, "electron_mass_within_layers_mₑ": 3.6, "electron_density_of_states_mass_mₑ": 4.5, "effective_density_of_conduction_states_at_300_K_per_cm3": 2.4e+20, "conduction_bottom_at": "zone-boundary point k = (0.5, −0.5, 0.5)", "distance_to_the_next_conduction_band_of_its_spin_eV": 3.73, "hole_mass_mₑ": 4.2, "hole_masses_by_direction_mₑ": {"at 12° from the normal to the ac plane": 2.0, "at 2° from [101]": 6.5, "at 25° from [10−1]": 16}, "hole_mass_within_layers_mₑ": 3.9, "hole_density_of_states_mass_mₑ": 6.6, "effective_density_of_valence_states_at_300_K_per_cm3": 4.2e+20, "valence_top_at": "zone-boundary point k = (0.5, 0, 0)", "distance_to_the_next_valence_band_of_its_spin_eV": 0.37}, "ground_state": {"method": "r²SCAN+rVV10", "program": "dft", "energy_above_hull_meV_per_atom": 105, "magnetic_order": "antiferromagnetic"}, "notes_on_the_results": {"notes": ["The gap of these bands, 0.53 eV, is well under HSE06's, 1.83, so their edges may be other states than the real ones, or have other shapes.", "The remaining notes are on the crystal's structure and ground state.", "The crystal's relaxation moved far from the starting structure.", "Another structure of this formula, one built by analogy in space group Pnma, lies 85 meV per atom below the crystal."]}, "run_times": {"this_property": ["r²SCAN+rVV10 single point with band energies, 5 runs (10 atoms, 280 k-points, spin-polarised): from 33 s (bands at 270 k-points) to 61 s (bands at 320 k-points) on 16 vCPUs (AMD EPYC), summing to 3.8 min.", "BoltzTraP2, band interpolation and Boltzmann transport (10 atoms, 6 bands, 714 irreducible k-points): 18 s on 4 vCPUs (AMD EPYC).", "Together these used 62 vCPU-minutes."]}}